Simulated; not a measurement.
{"formula": "Zr2AlSi", "space_group": "Pmmn", "property": "electric field gradients and quadrupole couplings", "method": {"name": "r²SCAN", "program": "dft", "known_error": "In our tests on 74 crystals, 83 quadrupole couplings of various elements lay typically 10% from the measured ones, and within 25% four times in five, though small ones can be far off."}, "notes": ["The gradients are for atoms at rest. Vzz is the tensor's principal value of largest size. A coupling is the size of eQVzz/h, for the isotope's tabulated quadrupole moment Q (Stone, IAEA, INDC(NDS)-0833, 2021). A site's number counts its element's sites in the structure's order."], "caution": "Some of these results are doubtful; see the notes after them.", "values": {"sites": {"Zr1": {"Vzz_1e21_V_per_m2": 0.8, "asymmetry": 0.49, "isotope": "91Zr", "quadrupole_coupling_size_MHz": 3.39, "highest_NQR_line_MHz": 0.976}, "Zr2": {"Vzz_1e21_V_per_m2": -3.83, "asymmetry": 0.11, "isotope": "91Zr", "quadrupole_coupling_size_MHz": 16.3, "highest_NQR_line_MHz": 4.88}, "Al": {"Vzz_1e21_V_per_m2": 0.81, "asymmetry": 0.78, "Vzz_axis": "along b", "isotope": "27Al", "quadrupole_coupling_size_MHz": 2.86, "highest_NQR_line_MHz": 0.785}, "Si": {"Vzz_1e21_V_per_m2": -0.53, "asymmetry": 0.88}}}, "structure": {"origin_choice": 2, "cell": {"a": 3.838, "b": 3.846, "c": 10.181}, "sites": [["Zr", "2a", 0.25, 0.25, 0.1083], ["Zr", "2b", 0.25, 0.75, 0.3977], ["Al", "2a", 0.25, 0.25, 0.8274], ["Si", "2b", 0.25, 0.75, 0.671]], "relaxed_in": "r²SCAN", "starting_structure": "a calculated one from the Alexandria database"}, "ground_state": {"method": "r²SCAN", "program": "dft", "energy_above_hull_meV_per_atom": 27, "magnetic_order": "none"}, "notes_on_the_results": {"notes": ["By Löwdin's projections, Al's p orbital along the axis of Vzz holds 0.74 electrons, and the two across it 0.86 each on average. These counts move charge from anions to cations, so they compare only between sites with like neighbours, and to about 0.03 electron. In our tests an imbalance of under 0.2 electron followed the gradient poorly.", "At Zr1, Zr2 and Si, a coarser mesh of k-points may change the gradient by up to a quarter, or by 0.04 × 10²¹ V/m² where it is small.", "Where the asymmetry is near 1, Vzz's sign and axis say little."]}, "run_times": {"this_property": ["r²SCAN single point with electric field gradients, 2 runs (8 atoms): 5 s (1,300 k-points) and 22 s (2,700 k-points) on 16 vCPUs.", "r²SCAN single point (8 atoms, 616 k-points): 21 s on 4 vCPUs (Intel Xeon).", "Together these used 8.6 vCPU-minutes."]}}